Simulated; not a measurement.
{"formula": "AgAlP2Se6", "space_group": "C2", "property": "orbital make-up of the electronic states", "method": {"name": "r²SCAN+rVV10, with Löwdin's projections of the states", "program": "our DFT code", "known_error": "In our tests on 61 crystals, our DFT code and VASP agreed within 0.05 eV on a centre and 1 point on a share nine times in ten, but another choice of orbitals often changes a share by 10 to 60% of itself, and typically moves a centre by 0.1 eV, or by 0.3 for an early metal's d and 0.7 for a metal's p."}, "notes": ["Our DFT code projects the states on free atoms' orbitals, made orthogonal by Löwdin's method, and our own script averages over energy, so counts and shares are approximate.", "A shell's centre is the mean energy of the middle 80% of its filled states, over all its element's atoms, and its marks are the means around their 10% and 90% points. Its count includes its share of the bonds, so a formally empty shell has one too.", "Energies are from the valence-band top, and states are counted down to −12 eV, or −17 for Al 3p, P 3p and Se 4p. A shell may have gaps between its marks, so its centre is a mean and needn't be a level. Weight in a distant band can pull a mark far out, and the centre too.", "The shares of the highest filled and the lowest empty state are means over any states that are degenerate with them. Those within 0.3 eV can differ, since a flatter band nearby can outweigh that state.", "These states are calculated without spin–orbit coupling, which would split Se 4p.", "The remaining notes are on the crystal's structure and ground state.", "r²SCAN+rVV10 puts Cu's and Ag's filled d levels too high, so such a compound's gap is typically 0.6 to 1.1 eV too narrow, and can close."], "caution": "Some of these results are doubtful; see the notes after them.", "values": {"filled_shells": {"Ag 4d": {"electrons_per_atom": 9.9, "centre_eV": -3.27, "lower_mark_eV": -4.1, "upper_mark_eV": -1.6}, "Al 3p": {"electrons_per_atom": 1.8, "centre_eV": null, "lower_mark_eV": null, "upper_mark_eV": -2.2}, "P 3p": {"electrons_per_atom": 3.1, "centre_eV": null, "lower_mark_eV": null, "upper_mark_eV": -2.8}, "Se 4p": {"electrons_per_atom": 4.4, "centre_eV": -3.08, "lower_mark_eV": -6.6, "upper_mark_eV": -0.9}}, "shares_within_0.3_eV_of_the_valence_band_top_percent": {"Se 4p": 75, "Ag 4d": 18, "P 3p": 2, "the rest": 4}, "shares_within_0.3_eV_of_the_conduction_band_bottom_percent": {"Se 4p": 37, "P 3p": 9, "Al 3p": 1, "the rest": 53}, "shares_of_the_highest_filled_state_percent": {"Se 4p": 75, "Ag 4d": 18, "P 3p": 4, "the rest": 2}, "shares_of_the_lowest_empty_state_percent": {"Se 4p": 28, "P 3p": 9, "the rest": 63}}, "structure": {"cell": {"a": 6.341, "b": 10.994, "c": 7.059, "beta": 106.72}, "sites": [["Ag", "2a", 0, 0, 0], ["Al", "2a", 0, 0.6662, 0], ["P", "4c", 0.0528, 0.3334, 0.1644], ["Se", "4c", 0.2189, 0.5093, 0.2535], ["Se", "4c", 0.225, 0.6756, 0.7502], ["Se", "4c", 0.2465, 0.8146, 0.2508]], "relaxed_in": "r²SCAN+rVV10", "starting_structure": "a calculated one from the Materials Project"}, "ground_state": {"method": "r²SCAN+rVV10", "program": "our DFT code", "energy_above_hull_meV_per_atom": 0, "magnetic_order": "none"}, "notes_on_the_results": {"notes": ["Part of Al 3p lies far down, among the s bands, which pull its lower mark down to −14.5 eV, and can pull its centre too, which comes out at −6.91 eV, so neither is given as a value.", "Part of P 3p lies far down, among the s bands, which pull its lower mark down to −13.7 eV, and can pull its centre too, which comes out at −6.82 eV, so neither is given as a value.", "The rest of the states lies in shells that aren't named, such as most elements' outer s, or in no orbital, as between the atoms. At the conduction-band bottom it is so large that the named shells are a poor description. Most metals' empty p shells aren't projected on, so their neighbours' counts and shares take in part of that weight."]}, "run_times": {"this_property": ["Our DFT code, r²SCAN+rVV10 single point with density of states (10 atoms, 100 k-points, 968-point k-mesh for the density of states): 43 s on 16 vCPUs (AMD EPYC)."]}}